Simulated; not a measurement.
{"material": "amorphous Si₀.₈P₀.₂O₂.₁ on GaAs", "family": "amorphous insulators on silicon, germanium and other cubic channels", "design": {"channel": "GaAs", "host": "Si", "guest": "P", "share": 0.2, "nitrogen": 0}, "what": "one periodic stack of amorphous Si₀.₈P₀.₂O₂.₁ and GaAs(001), with two interfaces", "formula": "Ga48As40O117P10Si40", "method": "A stack is periodic, with two abrupt interfaces on GaAs(001), and has no native oxide, interlayer, hydrogen or fixed charge. Both of the channel's faces end in Ga. The insulator has just enough extra anions to take the electrons of the faces' cut bonds. The insulator was melted and quenched between the faces by the learned potential PET-MAD, with every mass set to 25 u, under restraints that keep the channel whole, its back bonds free of anions, the anions apart and the film unpolarised. Then r²SCAN relaxed it for up to about eight steps at one k-point, with the channel's inner planes held, and lined up the two sides by the potentials at their atoms. The insulator's edges are medians over 6 cells of the glass alone, which PET-MAD quenched and r²SCAN relaxed. They are from PBE0 with 1/ε∞ of exact exchange, in one snapshot of PET-MAD's zero-point and 300 K vibrations. The channel's edges are HSE06's at r²SCAN's lattice, with the valence edge raised as spin–orbit coupling raises r²SCAN's. The code is our DFT code, but for the channel's lattice and spin–orbit shift and the glass's ε∞, which are VASP's.", "check_against_measurements": {"summary": "This method failed its check, against internal photoemission from one group on 12 channels and photoemission from seven groups on silicon. Between channels, a change in the insulator's conduction edge over the channel's valence edge was 0.68 eV off (root mean square), where 0.5 was allowed and predicting no change gives 0.70. A change of insulator was 0.69 eV off for electrons, against 0.64, and 0.87 for holes, against 0.92. Without silica, both were about twice as far off as predicting no change. Against internal photoemission, the conduction edges of insulators other than silica lay 0.5 eV too low on silicon, on average, and 0.5 eV too high on germanium. Barriers for holes were 0.7 eV too high on average, and Al₂O₃'s and HfO₂'s on silicon 0.9 to 2.3 eV too high. Nine of the alloy channels weren't compared, SiGe among them. The channel's gap, which the barrier for electrons subtracts, is unchecked, as are the density, the permittivity and the bonds.", "properties": {}}, "caveats": ["The potential feels no long-range field, and it sets where the ions near the interface end up, and so the interface's dipole. Melting eight pairs again in r²SCAN moved their mean barriers by up to 0.7 eV, and the standard errors leave that out.", "A stack has a gap if r²SCAN gives it over 0.3 eV at its one k-point. The others are averaged in, and the mean is unsound if they are the majority.", "By our own rule, a cell is partly crystallised if its cations' strongest Bragg peak is over half a perfect crystal's. Glassy ones have 0.15 to 0.4 of it, and some lie between.", "The hybrid's gaps of these glasses can miss those of real films by about 2 eV either way. Silica's is 9.9 eV against a measured 8.9 (Afanas'ev and Stesmans, 2000)."], "this_stack": {"electron_barrier_ev": 2.69, "hole_barrier_ev": 5.306, "r2scan_gap_at_one_k_point_ev": 1.446}, "mean_of_all_stacks": {"electron_barrier_ev": 3.661, "hole_barrier_ev": 4.335, "percent_with_a_gap": 50.0}, "partly_crystallised": false, "strongest_bragg_peak_of_the_cations": 0.19, "mean_atom_of_the_channel_faces": {"bonds_to_insulator_anions": 2.0, "bonds_to_insulator_cations": 0.062, "bonds_along_the_face": 0.0, "share_with_under_four_bonds": 0.125}, "largest_force_left_ev_angstrom": 0.092, "quench_ps": 13.8, "structure_from_learned_potential": {"lattice_angstrom": [[11.336, 0.0, 0.0], [0.0, 11.336, 0.0], [0.0, 0.0, 33.274]], "sites_fractional": [["Ga", 0.0243, 0.0423, 0.425], ["Ga", 0.2443, 0.234, 0.4205], ["Ga", 0.0365, 0.4949, 0.4234], ["Ga", 0.2741, 0.7832, 0.4148], ["Ga", 0.514, 0.9852, 0.4209], ["Ga", 0.6873, 0.2383, 0.4484], ["Ga", 0.5418, 0.5315, 0.4285], ["Ga", 0.7478, 0.7356, 0.4207], ["As", 0.135, 0.3682, 0.3777], ["As", 0.3896, 0.1219, 0.3829], ["As", 0.123, 0.8904, 0.3812], ["As", 0.3843, 0.6234, 0.3849], ["As", 0.6384, 0.3778, 0.3882], ["As", 0.8602, 0.1356, 0.3899], ["As", 0.6264, 0.8595, 0.3769], ["As", 0.8937, 0.623, 0.3845], ["Ga", 0.9904, 0.2459, 0.3425], ["Ga", 0.2568, 0.0053, 0.3395], ["Ga", 0.0026, 0.7547, 0.3403], ["Ga", 0.254, 0.5011, 0.3398], ["Ga", 0.5076, 0.2576, 0.3421], ["Ga", 0.7564, 0.0033, 0.3426], ["Ga", 0.4953, 0.7454, 0.3376], ["Ga", 0.7601, 0.5016, 0.3424], ["As", 0.125, 0.125, 0.2981], ["As", 0.375, 0.375, 0.2981], ["As", 0.125, 0.625, 0.2981], ["As", 0.375, 0.875, 0.2981], ["As", 0.625, 0.125, 0.2981], ["As", 0.875, 0.375, 0.2981], ["As", 0.625, 0.625, 0.2981], ["As", 0.875, 0.875, 0.2981], ["Ga", 0.0, 0.0, 0.2555], ["Ga", 0.25, 0.25, 0.2555], ["Ga", 0.0, 0.5, 0.2555], ["Ga", 0.25, 0.75, 0.2555], ["Ga", 0.5, 0.0, 0.2555], ["Ga", 0.75, 0.25, 0.2555], ["Ga", 0.5, 0.5, 0.2555], ["Ga", 0.75, 0.75, 0.2555], ["As", 0.125, 0.375, 0.2129], ["As", 0.375, 0.125, 0.2129], ["As", 0.125, 0.875, 0.2129], ["As", 0.375, 0.625, 0.2129], ["As", 0.625, 0.375, 0.2129], ["As", 0.875, 0.125, 0.2129], ["As", 0.625, 0.875, 0.2129], ["As", 0.875, 0.625, 0.2129], ["Ga", 0.0, 0.25, 0.1703], ["Ga", 0.25, 0.0, 0.1703], ["Ga", 0.0, 0.75, 0.1703], ["Ga", 0.25, 0.5, 0.1703], ["Ga", 0.5, 0.25, 0.1703], ["Ga", 0.75, 0.0, 0.1703], ["Ga", 0.5, 0.75, 0.1703], ["Ga", 0.75, 0.5, 0.1703], ["As", 0.125, 0.125, 0.1278], ["As", 0.375, 0.375, 0.1278], ["As", 0.125, 0.625, 0.1278], ["As", 0.375, 0.875, 0.1278], ["As", 0.625, 0.125, 0.1278], ["As", 0.875, 0.375, 0.1278], ["As", 0.625, 0.625, 0.1278], ["As", 0.875, 0.875, 0.1278], ["Ga", 0.999, 0.9991, 0.0844], ["Ga", 0.247, 0.2566, 0.0853], ["Ga", 0.0003, 0.4969, 0.0844], ["Ga", 0.2499, 0.7538, 0.085], ["Ga", 0.4968, 0.0026, 0.0875], ["Ga", 0.7512, 0.2576, 0.0818], ["Ga", 0.5067, 0.4915, 0.0853], ["Ga", 0.747, 0.7557, 0.0853], ["As", 0.108, 0.3579, 0.0425], ["As", 0.3859, 0.1374, 0.0477], ["As", 0.14, 0.8903, 0.0393], ["As", 0.3738, 0.612, 0.0466], ["As", 0.6251, 0.3861, 0.0342], ["As", 0.8681, 0.1179, 0.0432], ["As", 0.6142, 0.8773, 0.0449], ["As", 0.8714, 0.635, 0.0411], ["Ga", 0.0133, 0.1701, 0.9921], ["Ga", 0.2619, 0.0436, 0.9989], ["Ga", 0.0406, 0.7265, 0.0088], ["Ga", 0.2097, 0.5171, 0.013], ["Ga", 0.5052, 0.2324, 0.9954], ["Ga", 0.71, 0.0228, 0.0022], ["Ga", 0.4932, 0.7414, 0.0078], ["Ga", 0.7345, 0.5424, 0.9932], ["Si", 0.2971, 0.9864, 0.5423], ["P", 0.3319, 0.7322, 0.7693], ["O", 0.1576, 0.5398, 0.6915], ["O", 0.6154, 0.7339, 0.7368], ["O", 0.1922, 0.3114, 0.912], ["O", 0.0044, 0.9682, 0.8405], ["P", 0.9831, 0.8899, 0.6955], ["O", 0.2018, 0.1622, 0.6511], ["O", 0.6369, 0.0428, 0.4557], ["O", 0.6154, 0.3672, 0.6714], ["O", 0.37, 0.7883, 0.9746], ["O", 0.5174, 0.2833, 0.7366], ["O", 0.5396, 0.6531, 0.6242], ["Si", 0.1153, 0.6489, 0.5799], ["Si", 0.5509, 0.4339, 0.8199], ["O", 0.0718, 0.8046, 0.7093], ["P", 0.6695, 0.1438, 0.592], ["Si", 0.2227, 0.1206, 0.7544], ["O", 0.3989, 0.874, 0.4452], ["Si", 0.2229, 0.5171, 0.6492], ["Si", 0.2638, 0.8475, 0.6155], ["O", 0.4402, 0.4239, 0.7891], ["O", 0.8421, 0.5342, 0.5112], ["Si", 0.3514, 0.922, 0.7007], ["O", 0.9781, 0.3579, 0.5217], ["O", 0.6283, 0.6524, 0.5484], ["P", 0.0935, 0.1271, 0.6771], ["O", 0.5264, 0.2429, 0.4649], ["O", 0.9054, 0.4623, 0.8049], ["O", 0.5634, 0.9069, 0.7828], ["Si", 0.585, 0.7272, 0.9268], ["O", 0.3214, 0.323, 0.4593], ["O", 0.2438, 0.7528, 0.4742], ["Si", 0.6017, 0.011, 0.666], ["P", 0.3901, 0.8784, 0.9393], ["O", 0.0679, 0.181, 0.8621], ["O", 0.4542, 0.7152, 0.7898], ["O", 0.0111, 0.6904, 0.4919], ["O", 0.3855, 0.2198, 0.8832], ["Si", 0.3135, 0.2535, 0.6414], ["O", 0.1213, 0.1663, 0.7208], ["O", 0.0024, 0.2552, 0.5912], ["O", 0.11, 0.4505, 0.7632], ["O", 0.9678, 0.3751, 0.9007], ["Si", 0.1483, 0.6492, 0.4908], ["O", 0.8033, 0.1377, 0.6093], ["P", 0.5841, 0.7703, 0.7771], ["O", 0.5053, 0.0808, 0.8316], ["O", 0.3752, 0.7657, 0.6009], ["Si", 0.0438, 0.0943, 0.8241], ["O", 0.2927, 0.6264, 0.8591], ["O", 0.1381, 0.1404, 0.4425], ["O", 0.7719, 0.3006, 0.9232], ["O", 0.6125, 0.1581, 0.8951], ["O", 0.6499, 0.1214, 0.5497], ["Si", 0.6568, 0.6298, 0.5964], ["O", 0.8309, 0.3478, 0.6381], ["Si", 0.0494, 0.4794, 0.8066], ["Si", 0.1851, 0.6966, 0.839], ["Si", 0.0502, 0.2586, 0.5451], ["O", 0.7914, 0.9108, 0.5915], ["Si", 0.4075, 0.5673, 0.8808], ["O", 0.4735, 0.6504, 0.9123], ["O", 0.0297, 0.1325, 0.5253], ["O", 0.1831, 0.9586, 0.5162], ["O", 0.3301, 0.856, 0.9009], ["O", 0.149, 0.7727, 0.6021], ["O", 0.631, 0.1335, 0.6898], ["O", 0.8226, 0.7601, 0.5301], ["O", 0.9857, 0.9177, 0.549], ["Si", 0.7899, 0.8413, 0.6341], ["O", 0.7905, 0.9825, 0.5152], ["P", 0.4405, 0.3365, 0.4801], ["O", 0.3138, 0.4086, 0.7256], ["Si", 0.9037, 0.2333, 0.6245], ["O", 0.2477, 0.779, 0.8016], ["Si", 0.886, 0.9813, 0.937], ["Si", 0.693, 0.3771, 0.6306], ["O", 0.6159, 0.8414, 0.4969], ["O", 0.6892, 0.7293, 0.8935], ["O", 0.7834, 0.9296, 0.9648], ["O", 0.5604, 0.3059, 0.8398], ["O", 0.4894, 0.4611, 0.4748], ["O", 0.391, 0.5475, 0.5791], ["P", 0.41, 0.6349, 0.6107], ["O", 0.5124, 0.5389, 0.849], ["O", 0.6811, 0.4715, 0.8024], ["O", 0.9044, 0.9639, 0.7197], ["O", 0.6964, 0.9063, 0.6637], ["O", 0.5923, 0.0596, 0.6192], ["Si", 0.9802, 0.8501, 0.8658], ["O", 0.171, 0.1698, 0.9897], ["O", 0.7617, 0.312, 0.4898], ["O", 0.6477, 0.6401, 0.4594], ["Si", 0.8062, 0.1889, 0.8039], ["O", 0.1873, 0.6319, 0.5374], ["O", 0.1239, 0.6168, 0.9826], ["O", 0.7919, 0.2311, 0.8498], ["O", 0.8326, 0.4929, 0.9487], ["O", 0.3122, 0.2229, 0.7686], ["O", 0.4801, 0.958, 0.6844], ["Si", 0.2104, 0.503, 0.7344], ["Si", 0.6152, 0.0037, 0.8155], ["O", 0.9402, 0.149, 0.7964], ["O", 0.3673, 0.4473, 0.9015], ["O", 0.2754, 0.9686, 0.5901], ["O", 0.4547, 0.6883, 0.4961], ["O", 0.3664, 0.0018, 0.9576], ["O", 0.7535, 0.7096, 0.6191], ["O", 0.074, 0.9968, 0.6699], ["Si", 0.8721, 0.4017, 0.4923], ["O", 0.6234, 0.6676, 0.9705], ["Si", 0.0465, 0.9958, 0.5133], ["O", 0.3583, 0.2357, 0.5965], ["Si", 0.5105, 0.1908, 0.8634], ["P", 0.7935, 0.4386, 0.7764], ["O", 0.9196, 0.4152, 0.4474], ["O", 0.8683, 0.7817, 0.8446], ["O", 0.6216, 0.136, 0.9792], ["O", 0.2936, 0.0246, 0.7277], ["Si", 0.3963, 0.332, 0.7556], ["O", 0.9184, 0.8402, 0.6556], ["Si", 0.7283, 0.7917, 0.852], ["O", 0.9966, 0.9612, 0.4706], ["O", 0.156, 0.077, 0.7939], ["O", 0.1894, 0.2918, 0.5455], ["Si", 0.0866, 0.3126, 0.8799], ["Si", 0.3229, 0.2453, 0.5501], ["O", 0.8307, 0.0758, 0.9047], ["O", 0.1028, 0.7774, 0.866], ["O", 0.6889, 0.4938, 0.6039], ["O", 0.7939, 0.8646, 0.4476], ["O", 0.3534, 0.811, 0.7332], ["O", 0.1409, 0.5445, 0.6114], ["O", 0.993, 0.0438, 0.9588], ["O", 0.2614, 0.3822, 0.6463], ["Si", 0.3366, 0.3145, 0.9168], ["O", 0.092, 0.6115, 0.8163], ["O", 0.9404, 0.8718, 0.9112], ["Si", 0.8464, 0.8931, 0.5477], ["O", 0.6801, 0.9266, 0.8501], ["O", 0.4179, 0.3272, 0.5262], ["O", 0.2783, 0.8773, 0.6624], ["O", 0.6617, 0.7283, 0.813], ["O", 0.9777, 0.6375, 0.5683], ["O", 0.7846, 0.3001, 0.7735], ["O", 0.4234, 0.2237, 0.6699], ["O", 0.1553, 0.551, 0.4566], ["O", 0.6333, 0.273, 0.6033], ["O", 0.7103, 0.0878, 0.7937], ["Si", 0.5508, 0.2525, 0.691], ["P", 0.8817, 0.3714, 0.9376], ["Si", 0.3771, 0.8043, 0.4883], ["O", 0.3389, 0.6056, 0.6504], ["O", 0.3892, 0.8889, 0.5262], ["Si", 0.9125, 0.6511, 0.5251], ["O", 0.5336, 0.8614, 0.934], ["O", 0.106, 0.3951, 0.8405], ["O", 0.9436, 0.3109, 0.9715], ["O", 0.3966, 0.294, 0.9593], ["Si", 0.5971, 0.7003, 0.5032], ["O", 0.9816, 0.1953, 0.6645], ["Si", 0.7512, 0.1861, 0.8941], ["O", 0.283, 0.6145, 0.755], ["O", 0.342, 0.1158, 0.5315], ["O", 0.8004, 0.4974, 0.7378], ["Si", 0.7117, 0.9361, 0.4784]]}, "structure_after_r2scan": {"lattice_angstrom": [[11.336, 0.0, 0.0], [0.0, 11.336, 0.0], [0.0, 0.0, 33.274]], "sites_fractional": [["Ga", 0.0162, 0.0422, 0.4238], ["Ga", 0.2338, 0.2323, 0.4208], ["Ga", 0.0245, 0.4929, 0.4235], ["Ga", 0.2672, 0.7817, 0.4137], ["Ga", 0.5048, 0.9867, 0.4199], ["Ga", 0.666, 0.2368, 0.4509], ["Ga", 0.53, 0.5297, 0.4291], ["Ga", 0.736, 0.7377, 0.4208], ["As", 0.1278, 0.368, 0.3781], ["As", 0.3827, 0.1245, 0.3832], ["As", 0.1171, 0.8889, 0.3813], ["As", 0.3783, 0.6223, 0.385], ["As", 0.6305, 0.3753, 0.3899], ["As", 0.8555, 0.138, 0.3891], ["As", 0.621, 0.8628, 0.3764], ["As", 0.8857, 0.624, 0.386], ["Ga", 0.9877, 0.2429, 0.3417], ["Ga", 0.254, 0.0031, 0.3395], ["Ga", 0.9996, 0.7516, 0.3403], ["Ga", 0.2503, 0.4981, 0.3398], ["Ga", 0.505, 0.256, 0.3419], ["Ga", 0.7568, 0.0042, 0.3421], ["Ga", 0.4924, 0.7432, 0.3376], ["Ga", 0.7566, 0.4987, 0.3431], ["As", 0.125, 0.125, 0.2981], ["As", 0.375, 0.375, 0.2981], ["As", 0.125, 0.625, 0.2981], ["As", 0.375, 0.875, 0.2981], ["As", 0.625, 0.125, 0.2981], ["As", 0.875, 0.375, 0.2981], ["As", 0.625, 0.625, 0.2981], ["As", 0.875, 0.875, 0.2981], ["Ga", 0.0, 0.0, 0.2555], ["Ga", 0.25, 0.25, 0.2555], ["Ga", 0.0, 0.5, 0.2555], ["Ga", 0.25, 0.75, 0.2555], ["Ga", 0.5, 0.0, 0.2555], ["Ga", 0.75, 0.25, 0.2555], ["Ga", 0.5, 0.5, 0.2555], ["Ga", 0.75, 0.75, 0.2555], ["As", 0.125, 0.375, 0.2129], ["As", 0.375, 0.125, 0.2129], ["As", 0.125, 0.875, 0.2129], ["As", 0.375, 0.625, 0.2129], ["As", 0.625, 0.375, 0.2129], ["As", 0.875, 0.125, 0.2129], ["As", 0.625, 0.875, 0.2129], ["As", 0.875, 0.625, 0.2129], ["Ga", 0.0, 0.25, 0.1703], ["Ga", 0.25, 0.0, 0.1703], ["Ga", 0.0, 0.75, 0.1703], ["Ga", 0.25, 0.5, 0.1703], ["Ga", 0.5, 0.25, 0.1703], ["Ga", 0.75, 0.0, 0.1703], ["Ga", 0.5, 0.75, 0.1703], ["Ga", 0.75, 0.5, 0.1703], ["As", 0.125, 0.125, 0.1278], ["As", 0.375, 0.375, 0.1278], ["As", 0.125, 0.625, 0.1278], ["As", 0.375, 0.875, 0.1278], ["As", 0.625, 0.125, 0.1278], ["As", 0.875, 0.375, 0.1278], ["As", 0.625, 0.625, 0.1278], ["As", 0.875, 0.875, 0.1278], ["Ga", 0.9992, 0.9983, 0.0848], ["Ga", 0.2465, 0.2569, 0.0852], ["Ga", 0.9996, 0.4964, 0.0841], ["Ga", 0.2505, 0.7521, 0.0853], ["Ga", 0.4974, 0.0013, 0.0873], ["Ga", 0.75, 0.2572, 0.0816], ["Ga", 0.5073, 0.4897, 0.0852], ["Ga", 0.7479, 0.7532, 0.0851], ["As", 0.1052, 0.3551, 0.0422], ["As", 0.3824, 0.1336, 0.0473], ["As", 0.1373, 0.8867, 0.0399], ["As", 0.3708, 0.6083, 0.0471], ["As", 0.6197, 0.3793, 0.033], ["As", 0.8664, 0.1152, 0.0437], ["As", 0.6128, 0.8728, 0.0449], ["As", 0.8671, 0.629, 0.0398], ["Ga", 0.0061, 0.1685, 0.9915], ["Ga", 0.2564, 0.0364, 0.9998], ["Ga", 0.035, 0.725, 0.0093], ["Ga", 0.2052, 0.516, 0.0138], ["Ga", 0.4998, 0.2211, 0.9936], ["Ga", 0.71, 0.0177, 0.0034], ["Ga", 0.4906, 0.7364, 0.0085], ["Ga", 0.7277, 0.5341, 0.9922], ["Si", 0.2735, 0.9883, 0.541], ["P", 0.3145, 0.7239, 0.7683], ["O", 0.1383, 0.5396, 0.6911], ["O", 0.6002, 0.719, 0.7345], ["O", 0.1792, 0.2972, 0.9098], ["O", 0.9899, 0.9531, 0.839], ["P", 0.9547, 0.8914, 0.6967], ["O", 0.172, 0.1599, 0.6497], ["O", 0.626, 0.0473, 0.4559], ["O", 0.5871, 0.36, 0.6716], ["O", 0.3645, 0.7816, 0.9762], ["O", 0.494, 0.2721, 0.7366], ["O", 0.5151, 0.6651, 0.6218], ["Si", 0.0914, 0.6486, 0.5787], ["Si", 0.5342, 0.422, 0.8176], ["O", 0.0437, 0.8131, 0.7144], ["P", 0.6399, 0.1403, 0.5908], ["Si", 0.1989, 0.1121, 0.752], ["O", 0.3892, 0.874, 0.4445], ["Si", 0.2018, 0.5157, 0.6484], ["Si", 0.2345, 0.8438, 0.6132], ["O", 0.4173, 0.4131, 0.789], ["O", 0.826, 0.5407, 0.5064], ["Si", 0.3258, 0.913, 0.6985], ["O", 0.951, 0.3642, 0.5259], ["O", 0.6135, 0.6522, 0.5477], ["P", 0.0646, 0.1236, 0.6759], ["O", 0.5068, 0.2435, 0.4683], ["O", 0.887, 0.4546, 0.8042], ["O", 0.5494, 0.8951, 0.7795], ["Si", 0.5707, 0.7159, 0.9259], ["O", 0.3026, 0.3253, 0.4608], ["O", 0.2308, 0.7552, 0.474], ["Si", 0.5756, 0.0027, 0.664], ["P", 0.3791, 0.8693, 0.9401], ["O", 0.0533, 0.1654, 0.8607], ["O", 0.4385, 0.7065, 0.7876], ["O", 0.9979, 0.7006, 0.4921], ["O", 0.3698, 0.2103, 0.8789], ["Si", 0.2856, 0.2503, 0.641], ["O", 0.0951, 0.16, 0.7197], ["O", 0.9772, 0.2479, 0.5919], ["O", 0.0912, 0.4433, 0.7622], ["O", 0.9546, 0.3587, 0.8999], ["Si", 0.1339, 0.6542, 0.4906], ["O", 0.7735, 0.1347, 0.6084], ["P", 0.5699, 0.7585, 0.7745], ["O", 0.4905, 0.0678, 0.8292], ["O", 0.339, 0.7556, 0.5971], ["Si", 0.0276, 0.0795, 0.8228], ["O", 0.281, 0.6153, 0.8582], ["O", 0.1354, 0.1309, 0.4434], ["O", 0.7662, 0.2748, 0.9244], ["O", 0.594, 0.1514, 0.8936], ["O", 0.619, 0.1211, 0.5485], ["Si", 0.6332, 0.629, 0.5956], ["O", 0.801, 0.344, 0.6368], ["Si", 0.0317, 0.4684, 0.806], ["Si", 0.1715, 0.6844, 0.839], ["Si", 0.0288, 0.2642, 0.5463], ["O", 0.7771, 0.9068, 0.5929], ["Si", 0.3947, 0.5542, 0.8801], ["O", 0.46, 0.6364, 0.912], ["O", 0.0213, 0.1405, 0.5242], ["O", 0.161, 0.9539, 0.5153], ["O", 0.3127, 0.8441, 0.9032], ["O", 0.1152, 0.774, 0.6018], ["O", 0.602, 0.1249, 0.6883], ["O", 0.8081, 0.7641, 0.5306], ["O", 0.9666, 0.9306, 0.5498], ["Si", 0.7686, 0.8344, 0.6345], ["O", 0.7686, 0.9867, 0.5174], ["P", 0.4212, 0.3393, 0.4815], ["O", 0.2938, 0.4022, 0.7246], ["Si", 0.8745, 0.2293, 0.6236], ["O", 0.2323, 0.7686, 0.8015], ["Si", 0.8776, 0.9765, 0.9359], ["Si", 0.6622, 0.3727, 0.6303], ["O", 0.5984, 0.8447, 0.4976], ["O", 0.6712, 0.7176, 0.8911], ["O", 0.791, 0.9214, 0.9686], ["O", 0.5481, 0.2921, 0.8356], ["O", 0.4724, 0.4627, 0.4757], ["O", 0.3777, 0.5372, 0.5793], ["P", 0.3878, 0.6314, 0.609], ["O", 0.4995, 0.5248, 0.8481], ["O", 0.6623, 0.4614, 0.7987], ["O", 0.8737, 0.9703, 0.7182], ["O", 0.6723, 0.9, 0.6629], ["O", 0.5656, 0.0517, 0.6174], ["Si", 0.9675, 0.8383, 0.8662], ["O", 0.1635, 0.1598, 0.9894], ["O", 0.7427, 0.3168, 0.4905], ["O", 0.6314, 0.6426, 0.4598], ["Si", 0.7907, 0.1761, 0.8029], ["O", 0.1698, 0.6363, 0.5378], ["O", 0.121, 0.6168, 0.9838], ["O", 0.7768, 0.2148, 0.8492], ["O", 0.8125, 0.4782, 0.9449], ["O", 0.2862, 0.2156, 0.7669], ["O", 0.4545, 0.9476, 0.6821], ["Si", 0.1908, 0.4968, 0.7333], ["Si", 0.6002, 0.9916, 0.8125], ["O", 0.9241, 0.1352, 0.7954], ["O", 0.3527, 0.4347, 0.9005], ["O", 0.2517, 0.9659, 0.589], ["O", 0.4378, 0.6925, 0.4979], ["O", 0.3599, 0.9939, 0.9578], ["O", 0.7327, 0.703, 0.6194], ["O", 0.0463, 0.9931, 0.6688], ["Si", 0.8555, 0.4033, 0.4916], ["O", 0.6142, 0.6603, 0.9695], ["Si", 0.0276, 0.0025, 0.5124], ["O", 0.3355, 0.2343, 0.5969], ["Si", 0.4957, 0.1798, 0.8602], ["P", 0.778, 0.427, 0.7746], ["O", 0.9154, 0.4037, 0.4485], ["O", 0.8538, 0.77, 0.8459], ["O", 0.6194, 0.1265, 0.9786], ["O", 0.2702, 0.0184, 0.7247], ["Si", 0.3731, 0.3234, 0.7549], ["O", 0.8936, 0.8305, 0.6584], ["Si", 0.7128, 0.7802, 0.8502], ["O", 0.9722, 0.9716, 0.4704], ["O", 0.1379, 0.0628, 0.7917], ["O", 0.1661, 0.3049, 0.5492], ["Si", 0.0719, 0.2969, 0.8784], ["Si", 0.2979, 0.2513, 0.5505], ["O", 0.8008, 0.0475, 0.9016], ["O", 0.0894, 0.7643, 0.8662], ["O", 0.6528, 0.4913, 0.605], ["O", 0.7797, 0.8625, 0.4505], ["O", 0.3304, 0.8055, 0.7326], ["O", 0.1208, 0.5466, 0.6109], ["O", 0.9767, 0.064, 0.9509], ["O", 0.2329, 0.3787, 0.6465], ["Si", 0.3241, 0.3002, 0.9146], ["O", 0.0778, 0.5983, 0.8169], ["O", 0.9372, 0.8654, 0.912], ["Si", 0.8298, 0.8968, 0.5482], ["O", 0.664, 0.9142, 0.8469], ["O", 0.396, 0.3309, 0.5277], ["O", 0.2515, 0.8671, 0.6608], ["O", 0.6477, 0.7174, 0.8104], ["O", 0.9557, 0.6305, 0.5664], ["O", 0.7701, 0.2889, 0.7734], ["O", 0.3923, 0.2183, 0.6709], ["O", 0.1387, 0.5513, 0.4584], ["O", 0.6019, 0.2673, 0.6038], ["O", 0.6947, 0.0766, 0.791], ["Si", 0.5226, 0.2442, 0.6903], ["P", 0.8689, 0.3579, 0.9371], ["Si", 0.3631, 0.809, 0.4878], ["O", 0.3208, 0.6, 0.6495], ["O", 0.3719, 0.8972, 0.5251], ["Si", 0.8956, 0.6548, 0.5228], ["O", 0.5213, 0.851, 0.9322], ["O", 0.0869, 0.3792, 0.8385], ["O", 0.9336, 0.3127, 0.9731], ["O", 0.3895, 0.2766, 0.956], ["Si", 0.5806, 0.7029, 0.5026], ["O", 0.9512, 0.191, 0.6645], ["Si", 0.7348, 0.168, 0.8933], ["O", 0.2656, 0.6062, 0.7543], ["O", 0.3083, 0.1216, 0.5316], ["O", 0.7893, 0.4823, 0.7356], ["Si", 0.6963, 0.9384, 0.4792]]}, "definitions": "The barrier for holes is the channel's valence edge less the insulator's, and that for electrons is the insulator's conduction edge less the channel's. By our own rule, the glass's valence edge passes over one filled level for every 20 anions, which in oxides usually puts it 0.2 to 0.7 eV under the highest, and with nitrogen can put it further. Its conduction edge passes over up to as many empty levels that are spread over fewer than ten atoms.", "run_times": ["r²SCAN and HSE06 on the channel's crystal in our DFT code (8 atoms): 46 s on 16 vCPUs (Intel Xeon).", "melt, quench and vibrations of the glass with PET-MAD, 6 runs (124 atoms): 1,257 to 6,115 s each on 4 vCPUs (AMD EPYC, Intel Xeon).", "r²SCAN relaxation of the glass in our DFT code, 6 runs (124 atoms): 129 to 330 s each on 16 vCPUs (AMD EPYC, Intel Xeon).", "levels of the glass in our DFT code, once with HSE06 and twice with dielectric-dependent PBE0, 6 runs (124 atoms): 301 to 378 s each on 16 vCPUs (AMD EPYC).", "melt and quench of the insulator on the channel with PET-MAD, 10 runs (255 atoms): 1,343 to 5,840 s each on 16 vCPUs (AMD EPYC).", "r²SCAN relaxation of the stack in our DFT code, 10 runs (255 atoms): 295 to 1,275 s each on 16 vCPUs (AMD EPYC, Intel Xeon)."]}